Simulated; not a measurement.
{"formula": "Bi2GeO5", "space_group": "Cm", "property": "spin–orbit splittings at the band edges", "method": {"name": "r²SCAN with spin–orbit coupling", "program": "dft", "known_error": "In our tests on 11 semiconductors with no atom heavier than tellurium, r²SCAN's split-off energies were typically 5% under the measured ones (in Carrier and Wei, arXiv:cond-mat/0403409), while its gaps are usually too narrow, and its spin splittings have had only one test against measurement (Sakano et al., arXiv:1205.3005)."}, "notes": ["The bands, and so the gap, were made self-consistent with spin–orbit coupling, with no atom moved.", "Coordinates of k are in the reciprocal axes of the conventional cell.", "The remaining notes are on the crystal's structure and ground state.", "With spin–orbit coupling a gap in r²SCAN is usually too narrow, so it needn't be nearer the real one than the gap without."], "structure": {"cell": {"a": 7.539, "b": 8.147, "c": 5.646, "beta": 131.39}, "sites": [["Bi", "4b", 0, 0.229, 0], ["Ge", "2a", 0.0919, 0, 0.614], ["O", "2a", 0.4076, 0, 0.8607], ["O", "2a", 0.9104, 0, 0.7181], ["O", "2a", 0.9328, 0, 0.2095], ["O", "4b", 0.1249, 0.233, 0.7007]], "relaxed_in": "r²SCAN", "starting_structure": "a calculated one from the Alexandria database"}, "values": {"r²SCAN_gap_without_the_coupling_eV": 2.41, "r²SCAN_gap_with_the_coupling_eV": 2.05, "valence_top_at": "near k = (0.02, 0.94, −0.02)", "conduction_bottom_at": "near k = (0, 0.21, 0.5)", "valence_spin_splitting_meV": 19, "valence_spin_splitting_coefficient_α_eV_Å": 0.2, "conduction_spin_splitting_meV": 390, "conduction_spin_splitting_coefficient_α_eV_Å": 1.3}, "measured": ["Measured on Bi2GeO5 (orthorhombic, Cmc21): optical gap 3.35 eV (powder, nanostructure, from absorption edge near 370 nm, nanosheet microflowers, UV-vis diffuse reflectance)."], "ground_state": {"method": "r²SCAN", "program": "dft", "energy_above_hull_meV_per_atom": 117, "magnetic_order": "none"}, "notes_on_the_results": {"notes": ["Without the coupling, neither edge is a threefold level that lies clear of the other bands, so no split-off energy is given.", "Spins at the valence edge: the band's two branches lie 19 meV apart. The edge lies 0.054 Å⁻¹ from the zone-boundary point k = (0, 1, 0), where time reversal makes them meet, and 4.3 meV higher than the band there. Near that point they part by 2αk, with a linear coefficient α of 0.20 eV Å along [0 1 0], 0.10 along [1 0 −3], and next to nothing at right angles to both. The spins circle round the point at right angles to k, in Rashba's pattern. Their component along any one axis makes up at most 78% of their squared length, with each direction of k weighted by its splitting squared. Rashba's pattern makes up 90% of the spins' squared length, with the same weights.", "Spins at the conduction edge: the band's two branches lie 389 meV apart. The edge lies 0.161 Å⁻¹ from the zone-boundary point k = (0, 0, 0.5), where time reversal makes them meet, and 111 meV lower than the band there. Near that point they part by 2αk, with a linear coefficient α of 1.30 eV Å along [0 1 0], 1.15 roughly along [2 0 1], and next to nothing at right angles to both. The spins circle round the point at right angles to k, in Rashba's pattern. Their component along any one axis makes up at most 55% of their squared length, with each direction of k weighted by its splitting squared. Rashba's pattern makes up 99% of the spins' squared length, with the same weights.", "The remaining notes are on the crystal's structure and ground state.", "Another structure of this formula, one from the Materials Project in space group Cmc2_1, lies 109 meV per atom below the crystal.", "Without spin–orbit coupling, a wide gap in r²SCAN of an oxide of Bi is typically within about 10% of the measured edge of absorption."]}, "run_times": {"this_property": ["r²SCAN+SOC single point with band energies (8 atoms, 4×4×4 k-mesh, with a search for the band edges over many further k-points): 24 s on 16 vCPUs (AMD EPYC)."]}}